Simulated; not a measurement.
{"formula": "CrSiO2", "space_group": "P2/c", "property": "electric field gradients and quadrupole couplings", "method": {"name": "r²SCAN+U (U = 1 eV on Cr)", "program": "dft", "known_error": "In our tests on 74 crystals, none a known magnet or with a U, 83 quadrupole couplings lay typically 10% from the measured ones, but small ones can be far off, and in four salts with nearly degenerate d orbitals Fe's Mössbauer splittings were mostly 1.6 to 3 times too large."}, "notes": ["The gradients are for atoms at rest. Vzz is the tensor's principal value of largest size. A coupling is the size of eQVzz/h, for the isotope's tabulated quadrupole moment Q (Stone, IAEA, INDC(NDS)-0833, 2021).", "The gradients are those of the magnetic state, whose order, uneven filling of the orbitals or slight distortion can give a site a gradient or an asymmetry that the structure's symmetry forbids. Where it makes a site's atoms differ, the largest is given. An NQR line leaves out the hyperfine field of that order, which would split it.", "The remaining notes are on the crystal's structure and ground state.", "r²SCAN+U can choose the wrong magnetic order, or give one to a crystal that really has none."], "caution": "Some of these results are doubtful; see the notes after them.", "structure": {"cell": {"a": 6.19, "b": 2.861, "c": 5.015, "beta": 105.98}, "sites": [["Cr", "2e", 0, 0.2321, 0.25], ["Si", "2f", 0.5, 0.6565, 0.25], ["O", "4g", 0.1807, 0.2725, 0.6424]], "relaxed_in": "r²SCAN+U (U = 1 eV on Cr)", "starting_structure": "a calculated one from the Alexandria database"}, "values": {"sites": {"Cr": {"Vzz_1e21_V_per_m2": 0.46, "asymmetry": 0.5, "isotope": "53Cr", "quadrupole_coupling_size_MHz": 1.68, "highest_NQR_line_MHz": 0.874}, "Si": {"Vzz_1e21_V_per_m2": 3.91, "asymmetry": 0.32}, "O": {"Vzz_1e21_V_per_m2": 3.9, "asymmetry": 0.23, "Vzz_axis": "towards a neighbouring Si", "isotope": "17O", "quadrupole_coupling_size_MHz": 2.41, "highest_NQR_line_MHz": 0.717}}}, "ground_state": {"method": "r²SCAN+U", "program": "dft", "energy_above_hull_meV_per_atom": 615, "magnetic_order": "antiferromagnetic"}, "notes_on_the_results": {"notes": ["By Löwdin's projections, O's p orbital along the axis of Vzz holds 1.61 electrons, and the two across it 1.71 each on average. These counts move charge from anions to cations, so they compare only between sites with like neighbours, and to about 0.03 electron. In our tests an imbalance of under 0.2 electron followed the gradient poorly.", "At Cr and Si, a coarser mesh of k-points may change the gradient by up to a quarter, or by 0.04 × 10²¹ V/m² where it is small.", "The remaining notes are on the crystal's structure and ground state.", "The crystal's relaxation began in space group R-3m with 4 atoms in the primitive cell, and didn't keep that symmetry.", "The lowest calculated mixture of competing phases rests on the fitted energy of Cr, with which that metal's compounds are usually off by 0.1 eV for each of its atoms, and seldom by over 0.3. Alloys and other metal-rich compounds of Cr are left out in r²SCAN+U, and one of them might lower the mixture.", "The electrons with a U may settle in several states, and this is the lowest that a search found in this cell.", "The crystal comes out as a metal with its U, which suits insulators: a U favours moments, and an order of charges or orbitals that would open a gap can be missed."]}, "run_times": {"this_property": ["r²SCAN+U single point with electric field gradients, 2 runs (16 atoms, spin-polarised): 61 s (480 k-points) and 96 s (1,078 k-points) on 16 vCPUs (AMD EPYC).", "r²SCAN+U single point (16 atoms, 1,568 k-points, spin-polarised): 2.2 min on 16 vCPUs (AMD EPYC).", "Together these used 77 vCPU-minutes."]}}